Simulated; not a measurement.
{"formula": "FeNb3S6", "space_group": "P6_322", "property": "surface energy and work function", "of": {"face": "(1 0 -1 0)", "terminations": ["Nb2S4, with FeNb2S4 at 1.68 Å beneath it as cut", "FeNb2S4, with FeNb2S4 at 1.68 Å beneath it as cut"]}, "method": {"name": "r²SCAN on a slab", "program": "dft", "known_error": "In our r²SCAN tests on four faces of Fe and Ni, work functions were 0.25 to 1.0 eV too low, and Fe's mean surface energy matched measurement; other magnets' are untested."}, "notes": ["The slab was started in the crystal's magnetic order, and no other was tried at the face.", "The surface stress is rough: in our test on one face of a metal, it went from 0.8 to 1.9 N/m with the mesh and the thickness.", "The moments are sizes, for each element's outermost atoms, however deep those lie. Each is within a sphere whose radius is about 0.4 of its atom's shortest bond, so a change in that bond at the face changes the value by that alone.", "The slab's two sides differ, so its energy and stress are their means, and any pair of numbers is in the order of the terminations.", "The slab is bare and stoichiometric. A learned potential (PET-OMat) chose its cut and starting positions, from which r²SCAN relaxed it, with its middle held. A reconstruction may have been missed, and no other thickness was tried.", "The remaining notes are on the crystal's structure and ground state.", "Without a U, r²SCAN can turn an insulating sulfide or selenide with moments into a metal, as r²SCAN did GaV₄S₈ in our tests, though most such metals had no gap in HSE06 either.", "r²SCAN can give a metal moments that are too large, or that the real one lacks, and can choose the wrong order."], "caution": "The crystal's structure or ground state is in some doubt; see the notes after the results.", "values": {"mean_surface_energy_J_per_m2": 1.42, "work_function_eV": [4.37, 4.48], "mean_tensile_surface_stress_averaged_over_directions_N_per_m": 0.1, "outer_atoms_move_out_from_slab_middle_A": [{"S": 0.0, "Nb": -0.27}, {"S": {"least": 0.07, "greatest": 0.21}, "Nb": -0.3, "Fe": -0.4}], "moment_within_spheres_of_topmost_atoms_μB": [{"Fe": 3.2}, {"Fe": 3.05}], "their_moment_within_spheres_in_the_crystal_μB": [{"Fe": 3.26}, {"Fe": 3.26}]}, "structure": {"cell": {"a": 5.805, "c": 12.242}, "sites": [["Fe", "2c", "1/3", "2/3", 0.25], ["Nb", "2a", 0, 0, 0], ["Nb", "4f", "1/3", "2/3", 0.5021], ["S", "12i", -0.001, 0.3321, 0.6275]], "relaxed_in": "r²SCAN", "starting_structure": "a measured one from the Crystallography Open Database", "slab": {"atoms": 120, "thickness_A": 15.1, "surface_cell": {"a": 11.61, "b": 13.55, "gamma": 115.3}}}, "ground_state": {"method": "r²SCAN", "program": "dft", "energy_above_hull_meV_per_atom": 0, "magnetic_order": "antiferromagnetic"}, "notes_on_the_results": {"notes": ["The cut breaks 11.3 Nb–Nb (3.35 to 3.36 Å), 11.3 Nb–S (2.47 to 2.50 Å) and 2.8 Fe–S (2.44 to 2.45 Å) bonds per nm², for the two new faces together.", "Another cut of this face gives 1.42 J/m², as the mean of its two sides.", "Another cut of this face gives 1.48 J/m².", "The remaining notes are on the crystal's structure and ground state.", "In its magnetic order, a distortion shifts atoms by up to 0.01 Å, which is averaged out in the structure that is given."]}, "run_times": {"this_property": ["The learned potential PET-OMat, first guess at the structure, which DFT may not use (40 atoms): 9 s on 4 vCPUs (AMD EPYC).", "The learned potential PET-OMat, screening and relaxations of candidate slabs, 5 runs: from 9 s (at most 96 atoms) to 2.6 min (at most 153 atoms, 3 faces) on 16 vCPUs (AMD EPYC), summing to 7.3 min.", "r²SCAN relaxation in a fixed cell (40 atoms, 28 k-points, spin-polarised, cell with vacuum, 5 steps): 15 s on one H100 GPU.", "r²SCAN relaxation in a fixed cell (40 atoms, 28 k-points, spin-polarised, cell with vacuum, 7 steps): 5.8 min on 16 vCPUs (AMD EPYC).", "r²SCAN single point (40 atoms, 60 k-points, spin-polarised, cell with vacuum): 4.0 min on 16 vCPUs (AMD EPYC).", "r²SCAN single point (40 atoms, 360 k-points, spin-polarised): 7.0 min on 32 vCPUs (AMD EPYC).", "r²SCAN single point (40 atoms, 60 k-points, spin-polarised, cell with vacuum): 16 s on one H100 GPU.", "r²SCAN relaxation in a fixed cell, 3 runs (120 atoms, 12 k-points, spin-polarised, cell with vacuum): from 11 min (6 steps) to 25 min (7 steps) on 32 vCPUs (Intel Xeon), summing to 50 min.", "r²SCAN relaxation in a fixed cell, 2 runs (80 atoms, 21 k-points, spin-polarised, cell with vacuum): 27 min (12 steps) and 59 min (21 steps) on 16 vCPUs (Intel Xeon).", "r²SCAN single point, 7 runs (spin-polarised): from 4.6 min (40 atoms, 260 k-points) to 31 min (120 atoms, 20 k-points, cell with vacuum) on 16 vCPUs, summing to 1.8 h.", "Together these used 87 vCPU-hours and 30 s of an H100.", "These runs were for 7 cuts of its faces together."]}}